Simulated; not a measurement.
{"formula": "Cu3Ge", "space_group": "Pm-3m", "property": "relaxed structure and formation energy", "method": {"name": "r²SCAN", "program": "dft", "known_error": "On alloys and other crystals with few anions or none in our tests, it missed measured formation enthalpies by 0.05 eV per atom and volumes by 1.5% on average. Its competing phases and elements may have used any of our builds. Put on one zero, their energies agreed within 0.13 meV per atom in nine of ten, but about one magnetic run in fifty ended in another state."}, "notes": ["A learned potential took the relaxation's first steps, and DFT finished it. No distortion of lower symmetry was looked for, except any that an order of spins or orbitals brings, so the crystal may be unstable against one.", "The hull is built from a list of measured and predicted phases of these elements, in the same method. Most of those were relaxed by a learned potential and then loosely by DFT, which in a few left the potential's cell as it was.", "In our tests the cohesive energies of 22 transition metals missed by 0.4 eV per atom on average, and a compound carries its elements' errors in proportion.", "The states at the Fermi level are averaged over about 0.1 eV.", "The formation energy is relative to fcc Cu and diamond Ge."], "values": {"formation_energy_eV_per_atom": 0.034, "energy_above_hull_meV_per_atom": 34, "cohesive_energy_eV_per_atom": 3.86, "band_gap_eV": 0.0, "states_at_fermi_level_per_eV_per_atom": 0.3, "unenhanced_sommerfeld_coefficient_mJ_per_K2_per_mol_of_atoms": 0.7, "density_g_per_cm3": 8.82, "volume_Å3_per_atom": 12.39, "magnetic_order": "none", "dimensions_of_bonding": 3, "is_polar": false, "nearest_neighbours_Å": {"Cu–Cu": 2.6, "Cu–Ge": 2.6}, "neighbours": {"Cu": "8 Cu at 2.60 Å and 4 Ge at 2.60 Å [cuboctahedron]", "Ge": "12 Cu at 2.60 Å [cuboctahedron]"}, "shortest_distances_of_other_pairs_Å": {"Ge–Ge": 3.67}, "lowest_mixture_of_other_formulas": [{"formula": "Cu", "share_of_atoms": 0.75}, {"formula": "Ge", "share_of_atoms": 0.25}], "energy_above_that_mixture_meV_per_atom": 34}, "structure": {"cell": {"a": 3.673}, "sites": [["Cu", "3c", 0, 0.5, 0.5], ["Ge", "1a", 0, 0, 0]], "relaxed_in": "r²SCAN", "before_relaxation": {"source": "a calculated one from the Open Quantum Materials Database", "space_group": "Pm-3m", "cell": {"a": 3.713}, "sites": [["Cu", "3c", 0, 0.5, 0.5], ["Ge", "1a", 0, 0, 0]]}}, "notes_on_the_results": {"notes": ["Another structure of this formula, one from the Materials Project in space group Pmmn, lies 19 meV per atom below the crystal. That structure has a formation energy of 0.015 eV per atom and 12.4 Å³ per atom, and is listed with 8 atoms in its primitive cell. On its own mesh of k-points, that structure's gap is zero in r²SCAN. The Materials Project or the COD lists a sample in that space group.", "No lower state came from starting with parallel spins."]}, "run_times": {"relaxation_and_ground_state": ["The learned potential PET-MAD, first guess at the structure, which DFT may not use (4 atoms): 17 s on 4 vCPUs (AMD EPYC).", "r²SCAN single point, 4 runs (4 atoms): from 4 s (686 k-points, light settings) to 7 s (686 k-points, spin-polarised, light settings) on 4 vCPUs (AMD EPYC), summing to 22 s.", "r²SCAN relaxation, 2 runs (4 atoms): 7 s (686 k-points, 4 steps) and 13 s (4,394 k-points, 5 steps) on 4 vCPUs (AMD EPYC).", "r²SCAN single point with band energies (4 atoms, 864 k-points, bands at 176 k-points): 7 s on 4 vCPUs (AMD EPYC).", "Together these used 4.4 vCPU-minutes."]}}